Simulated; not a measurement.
{"formula": "CdNi2F6", "space_group": "P4_2/mnm", "property": "effective masses", "method": {"name": "r²SCAN+U without spin–orbit coupling or phonons, as the bare bands' conductivity masses, averaged over each edge's carriers at 300 K", "program": "The DFT code and BoltzTraP2 26.3.1"}, "notes": ["A carrier's mass is the harmonic mean over directions.", "The distance to the next band is the least at one k-point, among the states within 0.1 eV of the edge.", "The moments are held in their order, which a real crystal may have lost at 300 K. Another order, even of nearly the same energy, can halve or double a heavy mass.", "These masses can depend strongly on the U, and with the same U two codes differed by a quarter in one of our tests. Real carriers in such a crystal may hop as small polarons, which are left out.", "The remaining notes are on the crystal's structure and ground state.", "In our tests on five chlorides and bromides, the gap in r²SCAN with a U was up to 1.5 eV too narrow. We have tested no fluoride, whose gap may be several eV too narrow.", "r²SCAN+U can choose the wrong magnetic order, or give one to a crystal that really has none."], "caution": "Some of these results are doubtful; see the notes after them.", "values": {"electron_mass_mₑ": 0.5, "electron_masses_by_direction_mₑ": {"in the ab plane": 0.51, "along c": 0.48}, "electron_density_of_states_mass_mₑ": 0.5, "effective_density_of_conduction_states_at_300_K_per_cm3": 8.7e+18, "conduction_bottom_at": "Γ", "distance_to_the_next_conduction_band_of_its_spin_eV": 0.84, "hole_mass_mₑ": 4.8, "hole_masses_by_direction_mₑ": {"in the ab plane": 7.3, "along c": 2.8}, "hole_density_of_states_mass_mₑ": 5.7, "effective_density_of_valence_states_at_300_K_per_cm3": 3.4e+20, "valence_top_at": "Γ", "distance_to_the_next_valence_band_of_its_spin_eV": 0.02}, "structure": {"cell": {"a": 4.822, "c": 9.609}, "sites": [["Cd", "2a", 0, 0, 0], ["Ni", "4e", 0, 0, 0.3323], ["F", "4f", 0.3203, 0.3203, 0], ["F", "8j", 0.2947, 0.2947, 0.3195]], "relaxed_in": "r²SCAN+U (U = 2.4 eV on Ni)", "starting_structure": "a calculated one from the Alexandria database"}, "ground_state": {"method": "r²SCAN+U", "program": "dft", "energy_above_hull_meV_per_atom": 31, "magnetic_order": "antiferromagnetic"}, "notes_on_the_results": {"on_the_method": {"known_error": "We have no test on magnets or on bands as narrow as its holes', whose masses depend strongly on the functional and the U, and whose real carriers often hop as small polarons."}}, "run_times": {"this_property": ["r²SCAN+U single point with band energies, 6 runs (18 atoms, 192 k-points, spin-polarised): from 11 s (bands at 32 k-points) to 2.0 min (bands at 320 k-points) on 16 vCPUs, summing to 5.1 min.", "BoltzTraP2, band interpolation and Boltzmann transport (18 atoms, 18 bands, 206 irreducible k-points): 16 s on 4 vCPUs (AMD EPYC).", "Together these used 83 vCPU-minutes."]}}